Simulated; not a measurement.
{"series": "A molecule breaks one of a surface atom's bonds (the etchant: Br₂; the proton's relay: none; the surface: Si(110), with one H on each top Si atom; the site: 1; the atom's end groups: Br₂; the atom's bonds to the solid: 2; the earlier steps: 1 × HBr; the kind of bond: one to the solid)", "what_changes": "the bond", "about": "These values are gathered from the members' own records, and the series may have further members that aren't given here. A pair of members is compared in the methods that have both. The methods disagree on it if two put it in opposite orders, each by more than any stated margin, and it's otherwise too close to tell if one is within that margin. Signs are counted likewise. A percentage is null where the mean size is within the margin. Agreement between methods doesn't show that they're right.", "quantities": [{"quantity": "the reaction energy, in eV", "methods_and_checks": [{"for": ["to *Si (a back bond)"], "about": "Plane-wave PAW DFT on slabs in VASP 6.6.1, with no zero-point terms. A learned potential proposed the structures, r²SCAN+rVV10 converged them, and any other method is a single point on those. Where 17 saddles from the same search were set against experiments, mostly for small molecules on silicon and metals, r²SCAN+rVV10's energy from the gas was off by 0.38 eV on average (70% of their mean size), and too low in 16. Against seven measured activation energies of eliminations from silanes, halodisilanes and germanes in the gas, r²SCAN+rVV10 with zero-point terms was off by 0.18 eV on average (8%), and missed our mark on the changes between like reactions (0.28 eV off, or about 100% of their mean size). On those molecules ωB97M-V (7%) and CCSD(T) (5%) met our marks. The highest step of one atom's removal didn't predict the measured activation energies of eight whole etches of Si and SiO₂, and missed our mark. Three of those, all by halogens or their atoms, had a stage for which no path to a stable product was found, and the other five were off by 0.8 eV on average (about 80%). These checks, and any counts of repeated searches, are from calculations in our DFT code, another code. The quickest 26 of 28 steps that were searched afresh in both codes had the same sort of outcome, though in one a search found only a part of the path. Their r²SCAN+rVV10 barriers and other energies differed by a mean 0.018 eV (under 2%), and by at most 0.05 eV but for two reaction energies (0.13 and 0.28 eV), whose searches probably found different products. The other 2 weren't compared. RPBE has no dispersion term, so can put a state that dispersion binds, as it does a large adsorbed molecule, far too high. The methods' agreement is therefore also counted without it. A value “on a cluster” is a hybrid's on the slab, corrected to the named method on a cluster that is cut from it, and so isn't independent of that hybrid's."}, {"for": ["to *SiH (a chain bond)"], "about": "Plane-wave PAW DFT on slabs in VASP 6.6.1, with no zero-point terms. A learned potential proposed the structures, r²SCAN+rVV10 converged them, and any other method is a single point on those. Where 17 saddles from the same search were set against experiments, mostly for small molecules on silicon and metals, r²SCAN+rVV10's energy from the gas was off by 0.38 eV on average (70% of their mean size), and too low in 16. Against seven measured activation energies of eliminations from silanes, halodisilanes and germanes in the gas, r²SCAN+rVV10 with zero-point terms was off by 0.18 eV on average (8%), and missed our mark on the changes between like reactions (0.28 eV off, or about 100% of their mean size). On those molecules ωB97M-V (7%) and CCSD(T) (5%) met our marks. The highest step of one atom's removal didn't predict the measured activation energies of eight whole etches of Si and SiO₂, and missed our mark. Three of those, all by halogens or their atoms, had a stage for which no path to a stable product was found, and the other five were off by 0.8 eV on average (about 80%). These checks, and any counts of repeated searches, are from calculations in our DFT code, another code. The quickest 26 of 28 steps that were searched afresh in both codes had the same sort of outcome, though in one a search found only a part of the path. Their r²SCAN+rVV10 barriers and other energies differed by a mean 0.018 eV (under 2%), and by at most 0.05 eV but for two reaction energies (0.13 and 0.28 eV), whose searches probably found different products. The other 2 weren't compared. RPBE has no dispersion term, so can put a state that dispersion binds, as it does a large adsorbed molecule, far too high. The methods' agreement is therefore also counted without it."}], "members": [{"member": "to *Si (a back bond)", "note": "Its own record lists a doubt. Earlier steps pressed their atoms into a tight place, and the value includes the relief of any strain there.", "r²SCAN+rVV10": -3.56, "HSE06-D3(BJ)": -3.44, "rev-vdW-DF2": -3.28, "RPBE": -2.86, "ωB97M-V on a cluster": -3.67}, {"member": "to *SiH (a chain bond)", "note": "Its own record lists a doubt. A search for the etchant's first reaction there has a record of its own. Earlier steps pressed their atoms into a tight place, and the value includes the relief of any strain there. In its product one of the etchant's halogens bridges two atoms.", "r²SCAN+rVV10": -0.19, "HSE06-D3(BJ)": -0.24, "rev-vdW-DF2": -0.15, "RPBE": 0.86}], "agreement": {"margin": 0.03, "all methods but RPBE and ωB97M-V on a cluster": {"on_each_member's_sign": {"agree": 2, "disagree": 0}, "on_each_pair's_order": {"agree": 1, "disagree": 0}}, "all methods": {"on_each_member's_sign": {"agree": 1, "disagree": 1}, "on_each_pair's_order": {"agree": 1, "disagree": 0}}, "HSE06-D3(BJ) against r²SCAN+rVV10": {"on_each_member's_sign": {"agree": 2, "disagree": 0}, "on_each_pair's_order": {"agree": 1, "disagree": 0}, "mean_difference": 0.035, "mean_absolute_difference_as_percent_of_the_mean_size": 4.5, "mean_absolute_difference_in_changes_between_members_as_percent_of_their_mean_size": 5.0}, "rev-vdW-DF2 against r²SCAN+rVV10": {"on_each_member's_sign": {"agree": 2, "disagree": 0}, "on_each_pair's_order": {"agree": 1, "disagree": 0}, "mean_difference": 0.16, "mean_absolute_difference_as_percent_of_the_mean_size": 8.5, "mean_absolute_difference_in_changes_between_members_as_percent_of_their_mean_size": 7.1}, "RPBE against r²SCAN+rVV10": {"on_each_member's_sign": {"agree": 1, "disagree": 1}, "on_each_pair's_order": {"agree": 1, "disagree": 0}, "mean_difference": 0.875, "mean_absolute_difference_as_percent_of_the_mean_size": 46.7, "mean_absolute_difference_in_changes_between_members_as_percent_of_their_mean_size": 10.4}}}]}